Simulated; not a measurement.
{"formula": "RbMn3Sb5", "space_group": "P6/mmm", "property": "relaxed structure and formation energy", "method": {"name": "r²SCAN+rVV10", "program": "dft"}, "notes": ["A learned potential took the relaxation's first steps, and DFT finished it. No distortion of lower symmetry was looked for, except any that an order of spins or orbitals brings, so the crystal may be unstable against one.", "The values with spin–orbit coupling rest on a further run, with no atom moved and the spins started along c. All the others leave it out.", "The hull is built from a list of measured and predicted phases of these elements, in the same method. Most of those were relaxed by a learned potential and then loosely by DFT, which in a few left the potential's cell as it was.", "In our tests the cohesive energies of 22 transition metals missed by 0.4 eV per atom on average, and a compound carries its elements' errors in proportion.", "The states at the Fermi level are averaged over about 0.1 eV.", "A label such as Sb1 counts that element's sites, in the structure's order.", "Our list of phases has no other structure of this formula, so none was compared.", "r²SCAN+rVV10 can give a metal moments that are too large, or that the real one lacks, and can choose the wrong order.", "r²SCAN's large moments on Mn made several metals' volumes over 5% too large in our tests."], "caution": "Some of these results are doubtful; see the notes after them.", "structure": {"cell": {"a": 5.478, "c": 9.02}, "sites": [["Rb", "1a", 0, 0, 0], ["Mn", "3g", 0.5, 0, 0.5], ["Sb", "1b", 0, 0, 0.5], ["Sb", "4h", "1/3", "2/3", 0.2523]], "relaxed_in": "r²SCAN+rVV10", "before_relaxation": {"source": "a calculated one from the Open Quantum Materials Database", "space_group": "P6/mmm", "cell": {"a": 5.425, "c": 9.295}, "sites": [["Rb", "1a", 0, 0, 0], ["Mn", "3g", 0.5, 0, 0.5], ["Sb", "1b", 0, 0, 0.5], ["Sb", "4h", "1/3", "2/3", 0.259]]}}, "values": {"formation_energy_eV_per_atom": -0.222, "energy_above_hull_meV_per_atom": 72, "cohesive_energy_eV_per_atom": 3.02, "band_gap_eV": 0.0, "states_at_fermi_level_per_eV_per_atom": 0.4, "unenhanced_sommerfeld_coefficient_mJ_per_K2_per_mol_of_atoms": 0.95, "density_g_per_cm3": 6.09, "volume_Å3_per_atom": 26.05, "magnetic_order": "antiferromagnetic", "kind_of_order_is_decided_in_this_method": false, "net_moment_μB_per_formula_unit": 0.0, "formation_energy_with_spin_orbit_eV_per_atom": -0.222, "band_gap_with_spin_orbit_eV": 0.0, "states_at_fermi_level_with_spin_orbit_per_eV_per_atom": 0.39, "dimensions_of_bonding": 3, "is_polar": false, "nearest_neighbours_Å": {"Mn–Sb": 2.74, "Rb–Sb": 3.9}, "neighbours": {"Rb": "12 Sb at 3.90 Å [2 more Sb at 4.51 Å]", "Mn": "6 Sb at 2.74 Å and 4 Mn at 2.74 Å", "Sb1": "6 Mn at 2.74 Å", "Sb2": "3 Mn at 2.74 Å, 3 Sb at 3.16 Å and 3 Rb at 3.90 Å [3 more Sb at 3.87 Å]"}, "lowest_mixture_of_other_formulas": [{"formula": "MnSb", "space_group": "P6_3/mmc", "share_of_atoms": 0.667, "formation_energy_eV_per_atom": -0.24, "structure_is_from": "the Materials Project"}, {"formula": "RbSb2", "space_group": "C2/m", "share_of_atoms": 0.333, "formation_energy_eV_per_atom": -0.4, "structure_is_from": "the Materials Project"}], "energy_above_that_mixture_meV_per_atom": 72}, "notes_on_the_results": {"notes": ["The formation energy is relative to bcc Rb, antiferromagnetic δ-Mn (lower in r²SCAN+rVV10 than its usual form) and rhombohedral Sb.", "The relaxed crystal is itself among the listed phases, one from OQMD.", "The magnetic order is undecided, since the lowest states are too close to rank with confidence."], "on_the_method": {"known_error": "On compounds with a large volume per atom in our tests, it missed measured formation enthalpies by 0.06 eV per atom and volumes by 1.7% on average. Its competing phases and elements may have used any of our builds. Put on one zero, their energies agreed within 0.13 meV per atom in nine of ten, but about one magnetic run in fifty ended in another state."}}, "run_times": {"relaxation_and_ground_state": ["The learned potential PET-OMat, first guess at the structure, which DFT may not use (9 atoms): 15 s on 4 vCPUs (AMD EPYC).", "r²SCAN+rVV10 single point, 3 runs (9 atoms, spin-polarised): from 15 s (196 k-points, light settings) to 24 s (75 k-points) on 4 vCPUs (Intel Xeon), summing to 55 s.", "r²SCAN+rVV10 single point, 7 runs (spin-polarised): from 11 s (18 atoms, 98 k-points, light settings) to 24 s (18 atoms, 243 k-points) on 16 vCPUs (Intel Xeon), summing to 2.0 min.", "r²SCAN+rVV10 relaxation, 5 runs (spin-polarised): from 18 s (9 atoms, 180 k-points, 4 steps) to 58 s (18 atoms, 243 k-points, 5 steps) on 16 vCPUs (Intel Xeon), summing to 2.6 min.", "r²SCAN+rVV10 single point with band energies (18 atoms, 243 k-points, bands at 57 k-points, spin-polarised): 53 s on 16 vCPUs (Intel Xeon).", "r²SCAN+rVV10 single point with density of states (18 atoms, 54 k-points, 432-point k-mesh for the density of states, spin-polarised): 26 s on 16 vCPUs (Intel Xeon).", "r²SCAN+rVV10+SOC single point with density of states (18 atoms, 54 k-points, 432-point k-mesh for the density of states): 2.4 min on 16 vCPUs (Intel Xeon).", "Together these used 2.3 vCPU-hours."]}}